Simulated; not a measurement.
{"formula": "CaWO4", "space_group": "I4_1/a", "property": "relaxed structure and ground state", "method": {"name": "r²SCAN+rVV10", "program": "dft", "spin_orbit_shift_from": {"band gap": "r²SCAN+rVV10+SOC", "formation energy": "r²SCAN+rVV10+SOC"}, "in_general": "The crystal is relaxed with density functional theory in a plane-wave PAW code, using r²SCAN+rVV10, with spin. That is r²SCAN, a meta-GGA functional, with the nonlocal rVV10 term for dispersion forces. DFT starts from a learned potential's guess (PET-MAD or PET-OMat) where that lies near the starting structure, and from the starting structure too where the guess goes far. A few collinear magnetic orders are tried wherever a moment survives, and the relaxation keeps the starting symmetry unless such an order lowers it. All this is at 0 K, for perfectly ordered crystals, without zero-point energy, spin–orbit coupling or a Hubbard U."}, "values": {"volume_Å3_per_atom": 12.77, "density_g_per_cm3": 6.24, "formation_energy_eV_per_atom": -2.913, "cohesive_energy_eV_per_atom": 6.58, "band_gap_eV": 4.57, "least_direct_gap_eV": 4.57, "formation_energy_with_spin_orbit_eV_per_atom": -2.904, "band_gap_with_spin_orbit_eV": 4.53, "magnetic_order": "none"}, "structure": {"origin_choice": 2, "cell": {"a": 5.217, "c": 11.263}, "sites": [["Ca", "4a", 0, 0.25, 0.125], ["W", "4b", 0, 0.25, 0.625], ["O", "16f", 0.156, 0.0086, 0.7116]], "relaxed_in": "r²SCAN+rVV10", "starting_structure": "a measured one from the Crystallography Open Database", "before_relaxation": {"space_group": "I4_1/a", "origin_choice": 2, "cell": {"a": 5.243, "c": 11.374}, "sites": [["Ca", "4a", 0, 0.25, 0.125], ["W", "4b", 0, 0.25, 0.625], ["O", "16f", 0.1488, 0.0038, 0.7159]]}}, "measured": ["Measured at an unlisted temperature: a = 5.243 Å and c = 11.374 Å (Hazen et al., Journal of Physics and Chemistry of Solids, 1985; COD 9009627). The relaxed volume is 2.0% smaller. In the measured cell, the relaxed fractional coordinates put every atom within 0.07 Å of its measured place."], "notes_on_the_results": {"notes": ["Relaxed CaWO₄: space group I4_1/a, 12 atoms in the primitive cell, 12.77 Å³ per atom, 6.24 g/cm³", "Neighbours: Ca has 8 O (4 at 2.42 and 4 at 2.45 Å) [CaO₈ triangular dodecahedron]. W has 4 O at 1.79 Å [WO₄ tetrahedron, angles 107 to 114°]. O has 1 W at 1.79 Å and 2 Ca at 2.42 and 2.45 Å. The shortest Ca–W distance is 3.69 Å, Ca–Ca 3.84 Å and W–W 3.84 Å.", "Formation energy: −2.913 eV per atom, from fcc Ca (space group Fm-3m), bcc W (space group Im-3m) and O₂ molecules.", "Cohesive energy: 6.58 eV per atom, from free atoms. The elements' own are Ca 2.21, W 8.40, O 2.85. The calculated values leave out spin–orbit coupling.", "Magnetism: no moments survive from a start with parallel spins.", "Band gap (r²SCAN+rVV10): 4.57 eV, direct, at Γ.", "Band gap in r²SCAN+rVV10, with spin–orbit coupling: 4.53 eV, against 4.57 eV without it. With it the gap is direct, or nearly so.", "In r²SCAN+rVV10 the coupling raises the formation energy by 0.009 eV per atom, to −2.904."]}, "run_times": {"this_calculation": ["r²SCAN+rVV10 single point, 3 runs (12 atoms): from 7 s (36 k-points) to 30 s (75 k-points, spin-polarised) on 4 vCPUs (Intel Xeon), summing to 46 s.", "r²SCAN+rVV10 relaxation (12 atoms, 75 k-points, 5 steps): 87 s on 4 vCPUs (Intel Xeon).", "r²SCAN+rVV10 single point with band energies (12 atoms, 75 k-points, bands at 80 k-points): 11 s on 16 vCPUs (Intel Xeon).", "r²SCAN+rVV10 single point with band energies (12 atoms, 75 k-points, bands at 3 k-points): 8 s on 4 vCPUs (Intel Xeon).", "r²SCAN+rVV10+SOC single point with band energies (12 atoms, 36 k-points, bands at 10 k-points): 24 s on 16 vCPUs (Intel Xeon).", "Together these used 19 vCPU-minutes."]}}